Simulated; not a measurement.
{"reaction": "[MoO₂(O₂)₂]²⁻ + H₂O₂ ⇌ [MoO(O₂)₃]²⁻ + H₂O", "what": "Exchange of hydroxide, oxide or water for H₂O₂, to give Mo(VI) with 3 × peroxide, at a net charge of −2", "ligand": {"name": "peroxide", "as_a_neutral_molecule": "H₂O₂", "SMILES_without_its_movable_protons,_and_with_its_donors_numbered": "[O-:1][O-:2]"}, "about": "An equilibrium in water at 25 °C and infinite dilution, of the sort that decides what wet etches, cleans and polishes dissolve and keep in solution. A complex here has one central atom, and is given in its lowest form found, with whatever number of bound waters that has. Ions and ligands are crossed to fill series, so many of these species would really precipitate, polymerise or react further, or form too slowly to be seen, and none of that is considered.", "series": ["Exchange of hydroxide, oxide or water for H₂O₂, to give M(VI) with 3 × peroxide, at a net charge of −2", "Exchange of hydroxide, oxide or water for L, with a charge of 0, to give Mo(VI) with 3 × L, at a net charge of −2", "Exchange of hydroxide, oxide or water for H₂O₂, to give Mo(VI) with n × peroxide, at a net charge of −2", "Exchange of hydroxide, oxide or water for H₂O₂, to give Mo(VI) with 3 × peroxide, at a net charge of q"], "method": {"solvent": "There are two models of the water, both inside a continuum. The fuller one gives each solute 12 explicit outer waters, beyond any that are bound to its centre. The other has no outer waters. The continuum has no hydrogen bonds, and hydrates small or highly charged ions too weakly, so without outer waters a reaction that neutralises charge is often too favourable by many powers of ten.", "structures": "The learned potential OrbMol-v2, with a cheap continuum and corrections from DFT, searched the number of bound waters, the donors, the protons' places, the shape and the conformation. The lowest forms were then relaxed in B3LYP-D4 by PySCF, in C-PCM water with SMD's radii, with def2-SVP on H to F, def2-TZVP on heavier atoms (less the main groups' f functions), and diffuse functions on N, chalcogens and halogens. They were ranked by their free energy in ωB97M-V, the main method, less 8 kJ/mol for each bound water, which is our estimate of its gain from outer waters. The lowest was given outer waters, as were any close second and any likely form with one or two more bound waters, which may last only among outer ones. The lowest of those was then taken, by that method and the potential's vibrations, or by DFT's own where those were in doubt. It's used in every method. The model with no outer waters uses the form from which that cluster was begun, which needn't be its own lowest. Except under its clusters, a species is described below as it is with no outer waters.", "outer_waters": "The learned potential searched about 250 arrangements of the outer waters on that form, and B3LYP-D4 relaxed the whole of the likeliest cluster in which the solute keeps its protons and ligands. Its vibrations are from one-sided differences of DFT's forces, less the potential's estimate of their anharmonic error. A solute X has the chemical potential of X(H₂O)₁₂, less that of (H₂O)₁₂ at a twelfth of the liquid's concentration. One minimum so stands for the liquid's many arrangements. Bound waters may come off as it relaxes, which leaves more than 12 outer ones, and those further ones are subtracted at water's own chemical potential. The solute's conformation isn't searched again among the waters, so it may keep an inner hydrogen bond that they would really open. A free ligand, or an ion with only water's ligands, usually has the mean of two or three independent searches. Any CCSD(T) value with outer waters is ωB97M-V's, plus what CCSD(T) changes in the reaction without them, in which each proton is for this counted as H₃O⁺ less H₂O. There is none if a species has another form among the waters.", "free_energies": "All methods share the terms for nuclear motion: a rigid rotor with B3LYP-D4's unscaled harmonic vibrations, from differences of its forces, with Grimme's free-rotor entropy for modes under about 100 cm⁻¹. Small imaginary wavenumbers, which waters' nearly free turns often give, count as real. The terms include the spin's multiplicity and the symmetry number, which for a complex and its clusters is that of its donors on the nearest ideal polyhedron, halved if it's chiral and its ligand isn't. A linear complex has the whole molecule's, if that is larger. Other forms, conformers and orbital degeneracy aren't counted. Solutes are at 1 mol/L, and water is the pure liquid.", "stand_ins": "So it searched again, with a closed-shell element standing in for the centre, for the forms and outer waters of [MoO₂(O₂)₂]²⁻, and for the forms and outer waters of [MoO(O₂)₃]²⁻. DFT relaxed both results with the real element, and the second was taken if it was clearly lower or a new form.", "energies": "Final energies are single points by PySCF, in the def2-TZVPD basis with density fitting, in SMD's continuum of water at 25 °C, with SMD18's radii for Br and I and at least 2 Å for each metal. Elements past Kr have def2's scalar-relativistic core potentials, and there is no other relativity, no spin–orbit coupling and no counterpoise correction. The second continuum is C-PCM, with 1.2 times the van der Waals radii (1.32 Å for H, and at least 2.4 Å for metals) and no surface tensions. The values in a vacuum are on the same structures. There most ions with two or more negative charges don't bind their last electrons, which only the basis holds in. CCSD(T) is a composite estimate of its basis limit in a vacuum, with ωB97M-V's solvation energy added: Hartree–Fock in quadruple zeta, MP2's correlation extrapolated from triple and quadruple zeta (both by PySCF), and Psi4's DLPNO-CCSD(T) less its local MP2 in triple zeta, with its normal cut-offs, but for a tight one on pairs and looser ones on triples. The bases are jun-cc-pV(n+d)Z for H, B to F and Al to Cl, cc-pwCVnZ for the d block, and aug-cc-pwCVnZ less its highest diffuse shell for the heavier p block, with core potentials from Cu on. The d block's outer cores and the heavier p block's d shells are correlated, and other cores are frozen. On 14 small reactions of ours, the local approximation was 0.014 eV (0.6% of their mean size) from canonical CCSD(T) on average, and at most 0.04 eV (3%), and bound every complex a little too weakly. The local approximation can err more for a metal's oxo ions than for other species. On seven such reactions it was within 0.04 eV of canonical CCSD(T) for four, and off by 1.0, 2.2 and 2.3 powers of ten for the rest, the last being for HMnO₄'s pKa with no outer waters, which it puts at −2.0 against the canonical −4.3 (about 50% off). ", "water": "With outer waters, a water molecule's chemical potential is the step from (H₂O)₁₂ to (H₂O)₁₃, by the means of about 16 searches of each. Without them, it's that of one molecule in the continuum, at 55.34 mol/L.", "properties": "Charges, spins and Wiberg's bond orders are of ωB97M-V's orbitals in SMD, in intrinsic atomic orbitals that are built on the free atoms' Hartree–Fock orbitals. The frontier levels are that calculation's too, where the lowest empty one is often a diffuse state, and the dipole is about the centre of mass.", "tests": "Of 464 species that were searched again with twice the starts, 13 came out over 14 kJ/mol lower with outer waters, which is 2.5 powers of ten in a constant, and 13 as much higher. The largest fall was 25 kJ/mol. Of 925 searches of outer waters on ions that had several, 1 ended over 25 kJ/mol above their middle one, or the lower of two. Such a stray is left out, but wouldn't be noticed in a complex with a ligand, which nearly always has only one. In 189 reactions with no outer waters, ωB97M-V/def2-QZVPPD was 2.9 kJ/mol from the main method on average (4.2% of their free energies' mean size). In 189 reactions with no outer waters, ωB97M-V by Psi4 was 0.9 kJ/mol from the main method on average (1.3% of their free energies' mean size).", "runs": "The runs below include those on rival forms, whose warnings needn't apply to the forms that are used."}, "results": [{"model": "with 12 outer waters", "equation": "[MoO₂(O₂)₂]²⁻ + H₂O₂ ⇌ [MoO(O₂)₃]²⁻ + H₂O", "known_error": "We found too few measured constants of this sort to check it. As a rough guide, this is the check of our binding constants. Against 553 binding constants that were measured, or follow from measured constants, ωB97M-V's values with 12 outer waters were 2.5 powers of ten off on average (50% of their mean size), with a mean error of +1.8.", "scatter": "Independent searches of one solute's outer waters scatter by about 6 kJ/mol, which here is a standard deviation of about 1.5 in the value.", "log₁₀ K of exchange": {"ωB97M-V": 1.7, "PBE0-D3(BJ)": -0.6, "r²SCAN-D4": 2.0, "CCSD(T)": 3.1}, "agreement": "The 4 methods differ in sign, and span 3.7, or 218% of ωB97M-V's value. They share the structures and the model of the water, whose errors aren't in that spread."}, {"model": "with no outer waters", "equation": "[MoO₂(O₂)₂]²⁻ + H₂O₂ ⇌ [MoO(O₂)₃]²⁻ + H₂O", "known_error": "We found too few measured constants of this sort to check it. As a rough guide, this is the check of our binding constants. Against 553 binding constants that were measured, or follow from measured constants, ωB97M-V's values with no outer waters were 9.3 powers of ten off on average (185% of their mean size), with a mean error of +9.3.", "log₁₀ K of exchange": {"ωB97M-V": 1.7, "PBE0-D3(BJ)": 1.2, "r²SCAN-D4": 3.7, "LC-ωPBE-D3(BJ)": 1.0, "CCSD(T)": 3.0}, "agreement": "The 5 methods agree in sign, and span 2.7, or 159% of ωB97M-V's value. They share the structures and the model of the water, whose errors aren't in that spread.", "in_another_continuum": {"ωB97M-V in C-PCM": 2.8}}], "free_energy's_parts_kJ_per_mol": {"ωB97M-V energy in a vacuum": -44.0, "ωB97M-V SMD solvation": 24.2, "B3LYP-D4 nuclear motion, with spin and symmetry": 10.3, "total with no outer waters": -9.5, "ωB97M-V change to the model with outer waters": -0.2, "total with 12 outer waters": -9.8}, "species": [{"species": "[MoO₂(O₂)₂]²⁻", "spin": "singlet", "coordination_number": 6, "shape": "irregular, and nearest to pentagonal pyramidal", "opposite_each_other": ["O of O₂ and O of O₂"], "bonds_to_the_centre": [{"donor": "O of O₂", "B3LYP-D4_lengths_Å": [1.945, 1.946, 2.066, 2.067], "ωB97M-V_bond_orders": [0.67, 0.67, 0.48, 0.48]}, {"donor": "O", "B3LYP-D4_lengths_Å": [1.741, 1.741], "ωB97M-V_bond_orders": [1.48, 1.48]}], "ωB97M-V_charges_e": {"Mo": 1.81, "O₂, on average": -1.09, "O, on average": -0.81}, "ωB97M-V_levels_eV": {"highest filled": -8.755, "lowest empty": 0.998}, "ωB97M-V_dipole_D": 0.65, "ωB97M-V_SMD_solvation_energy_kJ_per_mol": -884.3, "CCSD_T1_diagnostic": 0.0257, "B3LYP-D4_zero_point_energy_kJ_per_mol": 42.9, "searched": {"relaxations by the learned potential": 1056, "constitutions ranked by DFT": 116, "forms that DFT began to relax": 32}, "its_clusters_with_outer_waters": [{"hydrogen_bonds_given_to_the_outer_waters": 0, "hydrogen_bonds_taken_from_them": 9, "ωB97M-V_charge_on_them_e": -0.55, "B3LYP-D4_bonds_to_the_centre_Å": {"O of O₂": [1.933, 1.969, 2.052, 2.076], "O": [1.724, 1.751]}, "ωB97M-V_chemical_potential_less_that_with_no_outer_waters_kJ_per_mol": -9.7}]}, {"species": "H₂O₂", "spin": "singlet", "the_ligands'_movable_protons_are_on": {"O": 2}, "most_positive_proton": {"on": "O", "ωB97M-V_charge_e": 0.427, "B3LYP-D4_bond_length_Å": 0.975}, "ωB97M-V_most_negative_donor's_charge_e": -0.43, "ωB97M-V_levels_eV": {"highest filled": -11.226, "lowest empty": 1.436}, "ωB97M-V_dipole_D": 2.77, "ωB97M-V_SMD_solvation_energy_kJ_per_mol": -37.8, "CCSD_T1_diagnostic": 0.012, "B3LYP-D4_zero_point_energy_kJ_per_mol": 68.7, "symmetry_number": 2, "searched": {"relaxations by the learned potential": 88, "constitutions ranked by DFT": 1, "forms that DFT began to relax": 1}, "its_clusters_with_outer_waters": [{"hydrogen_bonds_given_to_the_outer_waters": 2, "hydrogen_bonds_taken_from_them": 3, "ωB97M-V_charge_on_them_e": 0.06, "ωB97M-V_chemical_potential_less_that_with_no_outer_waters_kJ_per_mol": 17.4}, {"hydrogen_bonds_given_to_the_outer_waters": 2, "hydrogen_bonds_taken_from_them": 3, "ωB97M-V_charge_on_them_e": 0.05, "ωB97M-V_chemical_potential_less_that_with_no_outer_waters_kJ_per_mol": 14.0}, {"hydrogen_bonds_given_to_the_outer_waters": 2, "hydrogen_bonds_taken_from_them": 3, "ωB97M-V_charge_on_them_e": 0.04, "ωB97M-V_chemical_potential_less_that_with_no_outer_waters_kJ_per_mol": 11.1}]}, {"species": "[MoO(O₂)₃]²⁻", "spin": "singlet", "coordination_number": 7, "shape": "irregular, and nearest to pentagonal bipyramidal", "opposite_each_other": ["O of O₂ and O of O₂"], "bonds_to_the_centre": [{"donor": "O of O₂", "B3LYP-D4_lengths_Å": [1.942, 1.942, 1.986, 2.014, 2.014, 2.027], "ωB97M-V_bond_orders": [0.69, 0.69, 0.57, 0.58, 0.58, 0.52]}, {"donor": "O", "B3LYP-D4_lengths_Å": [1.718], "ωB97M-V_bond_orders": [1.67]}], "ωB97M-V_charges_e": {"Mo": 1.81, "O₂, on average": -1.04, "O": -0.68}, "ωB97M-V_levels_eV": {"highest filled": -8.793, "lowest empty": 0.494}, "ωB97M-V_dipole_D": 2.6, "ωB97M-V_SMD_solvation_energy_kJ_per_mol": -867.1, "CCSD_T1_diagnostic": 0.0252, "B3LYP-D4_zero_point_energy_kJ_per_mol": 49.9, "searched": {"relaxations by the learned potential": 660, "constitutions ranked by DFT": 69, "forms that DFT began to relax": 22}, "other_forms": [{"form": "[MoO(HO₂)(O₂)₂(OH)]²⁻", "spin": "singlet", "shape": "pentagonal bipyramidal", "donors": {"O of O₂": 4, "O of HO₂": 1, "O": 1, "OH": 1}, "the_ligands'_movable_protons_are_on": {"O": 1}, "free_energy_above_it_with_no_outer_waters_kJ_per_mol": {"ωB97M-V": 26.4, "PBE0-D3(BJ)": 27.3, "r²SCAN-D4": 22.4, "LC-ωPBE-D3(BJ)": 27.1}}], "B3LYP-D4_harmonic_wavenumbers_cm⁻¹": "93 126 213 214 222 231 280 321 405 426 485 533 571 622 856 901 908 935", "B3LYP-D4_atoms_Å": "Mo 0.000 0.000 0.000; O 0.743 0.801 -1.605; O 0.438 1.858 -0.644; O -0.769 -1.843 0.266; O -0.062 -1.664 -1.000; O -1.305 0.747 1.297; O -1.930 0.618 -0.047; O 1.319 -0.162 1.089", "its_clusters_with_outer_waters": [{"hydrogen_bonds_given_to_the_outer_waters": 0, "hydrogen_bonds_taken_from_them": 7, "ωB97M-V_charge_on_them_e": -0.47, "B3LYP-D4_bonds_to_the_centre_Å": {"O of O₂": [1.937, 1.951, 1.987, 1.991, 2.034, 2.084], "O": [1.697]}, "ωB97M-V_chemical_potential_less_that_with_no_outer_waters_kJ_per_mol": -4.9}], "the_first_cluster's_B3LYP-D4_atoms_Å": "Mo 0.000 0.000 0.000; O 0.790 0.701 -1.640; O -0.172 1.651 -1.100; O -0.096 -1.934 0.620; O 0.813 -1.689 -0.488; O -1.771 0.401 0.807; O -2.007 -0.302 -0.472; O 0.961 0.585 1.270; O 1.595 -3.559 -3.425; H 1.721 -4.087 -4.227; H 0.625 -3.357 -3.409; O -0.918 -0.207 -3.747; H -0.227 0.069 -3.111; H -1.718 0.272 -3.441; O -1.734 -3.716 -0.728; H -2.629 -3.375 -0.527; H -1.154 -3.121 -0.198; O 1.341 3.707 -0.113; H 0.757 2.985 -0.450; H 0.976 3.935 0.755; O -3.061 1.145 -2.460; H -3.948 0.795 -2.630; H -2.723 0.630 -1.677; O -3.231 -2.776 2.791; H -3.475 -2.527 1.866; H -2.904 -3.685 2.722; O -3.835 -2.104 0.200; H -4.715 -1.800 -0.067; H -3.195 -1.392 -0.077; O 1.144 -2.231 3.025; H 1.224 -3.180 3.204; H 0.775 -2.175 2.109; O -1.285 -1.231 4.104; H -0.424 -1.575 3.783; H -1.956 -1.752 3.610; O -2.934 2.826 0.035; H -3.102 2.567 -0.889; H -2.494 2.029 0.405; O -1.081 -2.951 -3.324; H -1.352 -3.162 -2.399; H -1.092 -1.968 -3.405; O 3.765 2.404 0.254; H 2.920 2.897 0.129; H 4.457 3.041 0.025"}], "run_times": ["a search by a learned potential (OrbMol-v2, with a cheap continuum), with single points by B3LYP-D4 in C-PCM water in PySCF, 3 runs (3 to 16 atoms): 18 to 143 s each on 8 vCPUs (AMD EPYC, Intel Xeon).", "relaxation of the likeliest forms by B3LYP-D4 in C-PCM water, in PySCF, 8 runs (10 to 16 atoms): 204 to 414 s each on 8 vCPUs (AMD EPYC, Intel Xeon).", "a search by a learned potential (OrbMol-v2, with a cheap continuum), with single points and forces by B3LYP-D4 in C-PCM water in PySCF, 2 runs (16 atoms): 252 to 402 s each on 8 vCPUs (Intel Xeon).", "a search by a learned potential (OrbMol-v2, with a cheap continuum and a closed-shell stand-in for the centre), with single points by B3LYP-D4 in C-PCM water in PySCF (16 atoms): 171 s on 8 vCPUs (AMD EPYC).", "a search by a learned potential (OrbMol-v2, with a cheap continuum and a closed-shell stand-in for the centre), with single points and forces by B3LYP-D4 in C-PCM water in PySCF, 2 runs (16 atoms): 375 to 499 s each on 8 vCPUs (AMD EPYC).", "relaxation of the likeliest forms by B3LYP-D4 in C-PCM water, in PySCF, 2 runs (3 to 4 atoms): 17 to 22 s each on 4 vCPUs (AMD EPYC).", "vibrations by B3LYP-D4 in C-PCM water, in PySCF, 4 runs (3 to 8 atoms): 5 to 221 s each on 4 vCPUs (AMD EPYC).", "def2-TZVPD single points in PySCF, in four functionals in SMD water, and in ωB97M-V also in C-PCM and a vacuum, 11 runs (3 to 14 atoms): 11 to 483 s each on 4 vCPUs (AMD EPYC, Intel Xeon).", "a search for forms with more bound waters by a learned potential (OrbMol-v2, with a cheap continuum), with single points by B3LYP-D4 in C-PCM water in PySCF (10 atoms): 30 s on 8 vCPUs (AMD EPYC).", "a search of outer waters by a learned potential (OrbMol-v2, with a cheap continuum), 5 runs (40 to 44 atoms): 485 to 698 s each on 32 vCPUs (AMD EPYC, Intel Xeon).", "relaxation with outer waters by B3LYP-D4 in C-PCM water, in PySCF, 7 runs (40 to 44 atoms): 251 to 1,325 s each on 16 vCPUs (AMD EPYC, Intel Xeon).", "a search of outer waters by a learned potential (OrbMol-v2, with a cheap continuum), with a closed-shell stand-in for the centre, 2 runs (43 to 44 atoms): 675 to 738 s each on 32 vCPUs (Intel Xeon).", "vibrations with outer waters by B3LYP-D4 in C-PCM water, in PySCF, 6 runs (40 to 44 atoms): 796 to 1,713 s each on 32 vCPUs (AMD EPYC, Intel Xeon).", "def2-TZVPD single points in PySCF, in three functionals in SMD water, 2 runs (43 to 44 atoms): 1,040 to 1,164 s each on 16 vCPUs (AMD EPYC).", "def2-TZVPD single points in PySCF, in three functionals in SMD water, 3 runs (40 atoms): 822 to 1,223 s each on 8 vCPUs (AMD EPYC).", "a search by a learned potential (OrbMol-v2, with a cheap continuum), with single points by B3LYP-D4 in C-PCM water in PySCF (17 atoms): 134 s on 16 vCPUs (AMD EPYC).", "a search by a learned potential (OrbMol-v2, with a cheap continuum), with single points and forces by B3LYP-D4 in C-PCM water in PySCF (17 atoms): 387 s on 16 vCPUs (AMD EPYC).", "a search by a learned potential (OrbMol-v2, with a cheap continuum and a closed-shell stand-in for the centre), with single points and forces by B3LYP-D4 in C-PCM water in PySCF (17 atoms): 1,000 s on 16 vCPUs (AMD EPYC).", "vibrations by B3LYP-D4 in C-PCM water, in PySCF (11 atoms): 152 s on 16 vCPUs (AMD EPYC)."]}